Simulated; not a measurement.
{"formula": "Au2PdIn", "space_group": "P4/mmm", "property": "relaxed structure and formation energy", "method": {"name": "r²SCAN", "program": "dft", "known_error": "On alloys and other crystals with few anions or none in our tests, it missed measured formation enthalpies by 0.05 eV per atom and volumes by 1.5% on average. Its competing phases and elements may have used any of our builds. Put on one zero, their energies agreed within 0.13 meV per atom in nine of ten, but about one magnetic run in fifty ended in another state."}, "notes": ["A learned potential took the relaxation's first steps, and DFT finished it. No distortion of lower symmetry was looked for, except any that an order of spins or orbitals brings, so the crystal may be unstable against one.", "The values with spin–orbit coupling rest on a further run, with no atom moved. All the others leave it out.", "The hull is built from a list of measured and predicted phases of these elements, in the same method. Most of those were relaxed by a learned potential and then loosely by DFT, which in a few left the potential's cell as it was.", "In our tests the cohesive energies of 22 transition metals missed by 0.4 eV per atom on average, and a compound carries its elements' errors in proportion.", "The states at the Fermi level are averaged over about 0.1 eV.", "The formation energy is relative to fcc Au, fcc Pd (ferromagnetic in r²SCAN, unlike the real metal; the moments lower that metal by about 10 meV per Pd atom) and tetragonal In.", "Our list of phases has no other structure of this formula, so none was compared."], "structure": {"cell": {"a": 4.073, "c": 4.21}, "sites": [["Au", "2e", 0, 0.5, 0.5], ["Pd", "1a", 0, 0, 0], ["In", "1c", 0.5, 0.5, 0]], "relaxed_in": "r²SCAN", "before_relaxation": {"source": "a calculated one from the Alexandria database", "space_group": "P4/mmm", "cell": {"a": 4.108, "c": 4.26}, "sites": [["Au", "2e", 0, 0.5, 0.5], ["Pd", "1a", 0, 0, 0], ["In", "1c", 0.5, 0.5, 0]]}}, "values": {"formation_energy_eV_per_atom": -0.309, "energy_above_hull_meV_per_atom": 2, "cohesive_energy_eV_per_atom": 3.65, "band_gap_eV": 0.0, "states_at_fermi_level_per_eV_per_atom": 0.43, "unenhanced_sommerfeld_coefficient_mJ_per_K2_per_mol_of_atoms": 1.02, "density_g_per_cm3": 14.63, "volume_Å3_per_atom": 17.46, "magnetic_order": "none", "formation_energy_with_spin_orbit_eV_per_atom": -0.314, "band_gap_with_spin_orbit_eV": 0.0, "states_at_fermi_level_with_spin_orbit_per_eV_per_atom": 0.44, "dimensions_of_bonding": 3, "is_polar": false, "nearest_neighbours_Å": {"Au–Au": 2.88, "Pd–In": 2.88}, "neighbours": {"Au": "4 Au at 2.88 Å, 4 Pd at 2.93 Å and 4 In at 2.93 Å [cuboctahedron]", "Pd": "4 In at 2.88 Å and 8 Au at 2.93 Å [cuboctahedron]", "In": "4 Pd at 2.88 Å and 8 Au at 2.93 Å [cuboctahedron]"}, "lowest_mixture_of_other_formulas": [{"formula": "PdAu3In", "space_group": "Cmcm", "share_of_atoms": 0.625, "formation_energy_eV_per_atom": -0.251, "structure_is_from": "Alexandria"}, {"formula": "Pd2AuIn", "space_group": "P4/mmm", "share_of_atoms": 0.25, "formation_energy_eV_per_atom": -0.478, "structure_is_from": "OQMD"}, {"formula": "AuIn", "space_group": "Cmcm", "share_of_atoms": 0.125, "formation_energy_eV_per_atom": -0.28, "structure_is_from": "our own calculations"}], "energy_above_that_mixture_meV_per_atom": 2}, "notes_on_the_results": {"notes": ["The relaxed crystal is itself among the listed phases, one from Alexandria.", "No lower state came from starting with parallel spins."]}, "run_times": {"relaxation_and_ground_state": ["The learned potential PET-MAD, first guess at the structure, which DFT may not use (4 atoms): 11 s on 4 vCPUs (AMD EPYC).", "r²SCAN single point, 4 runs (4 atoms): from 7 s (432 k-points, light settings) to 12 s (128 k-points, spin-polarised) on 4 vCPUs (Intel Xeon), summing to 37 s.", "r²SCAN relaxation (4 atoms, 588 k-points, 6 steps): 14 s on 4 vCPUs (Intel Xeon).", "r²SCAN relaxation (4 atoms, 2,816 k-points, 7 steps): 14 s on 16 vCPUs (Intel Xeon).", "r²SCAN single point with band energies (4 atoms, 588 k-points, bands at 283 k-points): 13 s on 4 vCPUs (Intel Xeon).", "r²SCAN single point with density of states (4 atoms, 2,000 k-points): 25 s on 4 vCPUs (Intel Xeon).", "r²SCAN+SOC single point with density of states (4 atoms, 2,000 k-points): 21 s on 16 vCPUs (Intel Xeon).", "Together these used 16 vCPU-minutes."]}}